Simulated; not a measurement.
{"reaction": "[HfCl(H₂O)₇]³⁺ + Cl⁻ ⇌ [HfCl₂(H₂O)₅]²⁺ + 2 H₂O", "what": "Binding of Cl⁻, to give Hf(IV) with 2 × chloride, at a net charge of +2", "ligand": {"name": "chloride", "as_a_neutral_molecule": "HCl", "SMILES_without_its_movable_protons,_and_with_its_donors_numbered": "[Cl-:1]"}, "about": "An equilibrium in water at 25 °C and infinite dilution, of the sort that decides what wet etches, cleans and polishes dissolve and keep in solution. A complex here has one central atom, and is given in its lowest form found, with whatever number of bound waters that has. Ions and ligands are crossed to fill series, so many of these species would really precipitate, polymerise or react further, or form too slowly to be seen, and none of that is considered.", "series": ["Binding of Cl⁻, to give M(IV) with 2 × chloride, at a net charge of +2", "Binding of L, with a charge of −1, to give Hf(IV) with 2 × L, at a net charge of +2", "Binding of Cl⁻, to give Hf(IV) with n × chloride, at a net charge of +4 − n"], "method": {"solvent": "There are two models of the water, both inside a continuum. The fuller one gives each solute 12 explicit outer waters, beyond any that are bound to its centre. The other has no outer waters. The continuum has no hydrogen bonds, and hydrates small or highly charged ions too weakly, so without outer waters a reaction that neutralises charge is often too favourable by many powers of ten.", "structures": "The learned potential OrbMol-v2, with a cheap continuum and corrections from DFT, searched the number of bound waters, the donors, the protons' places, the shape and the conformation. The lowest forms were then relaxed in B3LYP-D4 by PySCF, in C-PCM water with SMD's radii, with def2-SVP on H to F, def2-TZVP on heavier atoms (less the main groups' f functions), and diffuse functions on N, chalcogens and halogens. They were ranked by their free energy in ωB97M-V, the main method, less 8 kJ/mol for each bound water, which is our estimate of its gain from outer waters. The lowest was given outer waters, as were any close second and any likely form with one or two more bound waters, which may last only among outer ones. The lowest of those was then taken, by that method and the potential's vibrations, or by DFT's own where those were in doubt. It's used in every method. The model with no outer waters uses the form from which that cluster was begun, which needn't be its own lowest. Except under its clusters, a species is described below as it is with no outer waters.", "outer_waters": "The learned potential searched about 250 arrangements of the outer waters on that form, and B3LYP-D4 relaxed the whole of the likeliest cluster in which the solute keeps its protons and ligands. Its vibrations are from one-sided differences of DFT's forces, less the potential's estimate of their anharmonic error. A solute X has the chemical potential of X(H₂O)₁₂, less that of (H₂O)₁₂ at a twelfth of the liquid's concentration. One minimum so stands for the liquid's many arrangements. Bound waters may come off as it relaxes, which leaves more than 12 outer ones, and those further ones are subtracted at water's own chemical potential. The solute's conformation isn't searched again among the waters, so it may keep an inner hydrogen bond that they would really open. A free ligand, or an ion with only water's ligands, usually has the mean of two or three independent searches. Any CCSD(T) value with outer waters is ωB97M-V's, plus what CCSD(T) changes in the reaction without them, in which each proton is for this counted as H₃O⁺ less H₂O. There is none if a species has another form among the waters.", "free_energies": "All methods share the terms for nuclear motion: a rigid rotor with B3LYP-D4's unscaled harmonic vibrations, from differences of its forces, with Grimme's free-rotor entropy for modes under about 100 cm⁻¹. Small imaginary wavenumbers, which waters' nearly free turns often give, count as real. The terms include the spin's multiplicity and the symmetry number, which for a complex and its clusters is that of its donors on the nearest ideal polyhedron, halved if it's chiral and its ligand isn't. A linear complex has the whole molecule's, if that is larger. Other forms, conformers and orbital degeneracy aren't counted. Solutes are at 1 mol/L, and water is the pure liquid.", "stand_ins": "So it searched again, with a closed-shell element standing in for the centre, for the outer waters of [HfCl(H₂O)₇]³⁺, and for the outer waters of [HfCl₂(H₂O)₅]²⁺. DFT relaxed both results with the real element, and the second was taken if it was clearly lower or a new form.", "energies": "Final energies are single points by PySCF, in the def2-TZVPD basis with density fitting, in SMD's continuum of water at 25 °C, with SMD18's radii for Br and I and at least 2 Å for each metal. Elements past Kr have def2's scalar-relativistic core potentials, and there is no other relativity, no spin–orbit coupling and no counterpoise correction. The second continuum is C-PCM, with 1.2 times the van der Waals radii (1.32 Å for H, and at least 2.4 Å for metals) and no surface tensions. The values in a vacuum are on the same structures. There most ions with two or more negative charges don't bind their last electrons, which only the basis holds in. CCSD(T) is a composite estimate of its basis limit in a vacuum, with ωB97M-V's solvation energy added: Hartree–Fock in quadruple zeta, MP2's correlation extrapolated from triple and quadruple zeta (both by PySCF), and Psi4's DLPNO-CCSD(T) less its local MP2 in triple zeta, with its normal cut-offs, but for a tight one on pairs and looser ones on triples. The bases are jun-cc-pV(n+d)Z for H, B to F and Al to Cl, cc-pwCVnZ for the d block, and aug-cc-pwCVnZ less its highest diffuse shell for the heavier p block, with core potentials from Cu on. The d block's outer cores and the heavier p block's d shells are correlated, and other cores are frozen. On 14 small reactions of ours, the local approximation was 0.014 eV (0.6% of their mean size) from canonical CCSD(T) on average, and at most 0.04 eV (3%), and bound every complex a little too weakly.", "water": "With outer waters, a water molecule's chemical potential is the step from (H₂O)₁₂ to (H₂O)₁₃, by the means of about 16 searches of each. Without them, it's that of one molecule in the continuum, at 55.34 mol/L.", "properties": "Charges, spins and Wiberg's bond orders are of ωB97M-V's orbitals in SMD, in intrinsic atomic orbitals that are built on the free atoms' Hartree–Fock orbitals. The frontier levels are that calculation's too, where the lowest empty one is often a diffuse state, and the dipole is about the centre of mass.", "tests": "Of 464 species that were searched again with twice the starts, 13 came out over 14 kJ/mol lower with outer waters, which is 2.5 powers of ten in a constant, and 13 as much higher. The largest fall was 25 kJ/mol. Of 925 searches of outer waters on ions that had several, 1 ended over 25 kJ/mol above their middle one, or the lower of two. Such a stray is left out, but wouldn't be noticed in a complex with a ligand, which nearly always has only one. In 189 reactions with no outer waters, ωB97M-V/def2-QZVPPD was 2.9 kJ/mol from the main method on average (4.2% of their free energies' mean size). In 189 reactions with no outer waters, ωB97M-V by Psi4 was 0.9 kJ/mol from the main method on average (1.3% of their free energies' mean size).", "runs": "The runs below include those on rival forms, whose warnings needn't apply to the forms that are used."}, "results": [{"model": "with 12 outer waters", "equation": "[HfCl(H₂O)₇]³⁺ + Cl⁻ ⇌ [HfCl₂(H₂O)₅]²⁺ + 2 H₂O", "known_error": "Against 553 binding constants that were measured, or follow from measured constants, ωB97M-V's values with 12 outer waters were 2.5 powers of ten off on average (50% of their mean size), with a mean error of +1.8. The other methods' average misses were: PBE0-D3(BJ) 3.3, r²SCAN-D4 2.9, CCSD(T) 2.5 (on 131). Between like-charged cases that differ only in the ion or the ligand, the 2741 changes were off by 67% of their measured mean size, and 92% of the 1754 of a power of ten or more had the right sign. Within one oxidation state, the 2708 changes were off by 67% of their measured mean size, and 92% of the 1736 of a power of ten or more had the right sign. The check of ωB97M-V, whose marks were 2 powers of ten, 50% and 85%, was missed. For the 270 with a ligand that we class, like this one, as binding by one donor, the mean error was +0.3, with a standard deviation of 1.9. For the 51 with this case's charges, the mean error was +0.3, with a standard deviation of 2.1. For the 39 with this ligand, the mean error was −1.0, with a standard deviation of 2.0. Too few have this ion to give an error for those.", "scatter": "Independent searches of one solute's outer waters scatter by about 6 kJ/mol, which here is a standard deviation of about 1.5 in the value.", "log₁₀ K of binding": {"ωB97M-V": 0.6, "PBE0-D3(BJ)": 3.2, "r²SCAN-D4": 1.4, "CCSD(T)": 3.5}, "agreement": "The 4 methods agree in sign, and span 2.9. They share the structures and the model of the water, whose errors aren't in that spread."}, {"model": "with no outer waters", "equation": "[HfCl(H₂O)₇]³⁺ + Cl⁻ ⇌ [HfCl₂(H₂O)₅]²⁺ + 2 H₂O", "known_error": "Against 553 binding constants that were measured, or follow from measured constants, ωB97M-V's values with no outer waters were 9.3 powers of ten off on average (185% of their mean size), with a mean error of +9.3. The other methods' average misses were: PBE0-D3(BJ) 10.0, r²SCAN-D4 10.1, LC-ωPBE-D3(BJ) 10.4, CCSD(T) 9.1 (on 188). Between like-charged cases that differ only in the ion or the ligand, the 2741 changes were off by 121% of their measured mean size, and 93% of the 1754 of a power of ten or more had the right sign. Within one oxidation state, the 2708 changes were off by 120% of their measured mean size, and 93% of the 1736 of a power of ten or more had the right sign. The check of ωB97M-V, whose marks were 2 powers of ten, 50% and 85%, was missed. For the 270 with a ligand that we class, like this one, as binding by one donor, the mean error was +6.9, with a standard deviation of 5.1. For the 51 with this case's charges, the mean error was +10.5, with a standard deviation of 5.4. For the 39 with this ligand, the mean error was +8.3, with a standard deviation of 4.2. Too few have this ion to give an error for those.", "log₁₀ K of binding": {"ωB97M-V": 8.0, "PBE0-D3(BJ)": 10.2, "r²SCAN-D4": 8.9, "LC-ωPBE-D3(BJ)": 9.7, "CCSD(T)": 10.9}, "agreement": "The 5 methods agree in sign, and span 2.9, or 36% of ωB97M-V's value. They share the structures and the model of the water, whose errors aren't in that spread.", "in_another_continuum": {"ωB97M-V in C-PCM": 9.4}}], "free_energy's_parts_kJ_per_mol": {"ωB97M-V energy in a vacuum": -1125.8, "ωB97M-V SMD solvation": 1128.4, "B3LYP-D4 nuclear motion, with spin and symmetry": -48.4, "total with no outer waters": -45.8, "ωB97M-V change to the model with outer waters": 42.2, "total with 12 outer waters": -3.6}, "species": [{"species": "[HfCl(H₂O)₇]³⁺", "spin": "singlet", "coordination_number": 8, "shape": "dodecahedral", "bonds_to_the_centre": [{"donor": "Cl", "B3LYP-D4_lengths_Å": [2.479], "ωB97M-V_bond_orders": [0.81]}, {"donor": "H₂O", "B3LYP-D4_lengths_Å": [2.208, 2.215, 2.238, 2.256, 2.257, 2.27, 2.282], "ωB97M-V_bond_orders": [0.44, 0.44, 0.4, 0.4, 0.4, 0.39, 0.36]}], "ωB97M-V_charges_e": {"Hf": 1.73, "Cl": -0.46, "H₂O, on average": 0.25}, "most_positive_proton": {"on": "O", "ωB97M-V_charge_e": 0.458, "B3LYP-D4_bond_length_Å": 0.972}, "ωB97M-V_levels_eV": {"highest filled": -11.136, "lowest empty": 0.207}, "ωB97M-V_dipole_D": 16.92, "ωB97M-V_SMD_solvation_energy_kJ_per_mol": -1954.4, "CCSD_T1_diagnostic": 0.0124, "B3LYP-D4_zero_point_energy_kJ_per_mol": 467.3, "symmetry_number": 1, "searched": {"relaxations by the learned potential": 264, "constitutions ranked by DFT": 8, "forms that DFT began to relax": 6}, "other_forms": [{"form": "[HfCl(H₂O)₈]³⁺", "spin": "singlet", "shape": "capped square antiprismatic", "donors": {"Cl": 1, "H₂O": 8}, "free_energy_above_it_with_no_outer_waters_kJ_per_mol": {"ωB97M-V": 25.8, "PBE0-D3(BJ)": 30.8, "r²SCAN-D4": 25.9, "LC-ωPBE-D3(BJ)": 33.2}}], "its_clusters_with_outer_waters": [{"hydrogen_bonds_given_to_the_outer_waters": 12, "hydrogen_bonds_taken_from_them": 1, "ωB97M-V_charge_on_them_e": 0.91, "B3LYP-D4_bonds_to_the_centre_Å": {"Cl": [2.554], "H₂O": [2.175, 2.191, 2.214, 2.223, 2.248, 2.318, 2.318]}, "ωB97M-V_chemical_potential_less_that_with_no_outer_waters_kJ_per_mol": -74.3}]}, {"species": "Cl⁻", "spin": "singlet", "ωB97M-V_most_negative_donor's_charge_e": -1.0, "ωB97M-V_levels_eV": {"highest filled": -8.9, "lowest empty": 2.17}, "ωB97M-V_dipole_D": 0.0, "ωB97M-V_SMD_solvation_energy_kJ_per_mol": -269.7, "CCSD_T1_diagnostic": 0.0066, "B3LYP-D4_zero_point_energy_kJ_per_mol": 0.0, "symmetry_number": 1, "its_clusters_with_outer_waters": [{"hydrogen_bonds_given_to_the_outer_waters": 0, "hydrogen_bonds_taken_from_them": 4, "ωB97M-V_charge_on_them_e": -0.25, "ωB97M-V_chemical_potential_less_that_with_no_outer_waters_kJ_per_mol": -32.2}, {"hydrogen_bonds_given_to_the_outer_waters": 0, "hydrogen_bonds_taken_from_them": 4, "ωB97M-V_charge_on_them_e": -0.27, "ωB97M-V_chemical_potential_less_that_with_no_outer_waters_kJ_per_mol": -30.5}, {"hydrogen_bonds_given_to_the_outer_waters": 0, "hydrogen_bonds_taken_from_them": 4, "ωB97M-V_charge_on_them_e": -0.26, "ωB97M-V_chemical_potential_less_that_with_no_outer_waters_kJ_per_mol": -31.9}]}, {"species": "[HfCl₂(H₂O)₅]²⁺", "spin": "singlet", "coordination_number": 7, "shape": "distorted pentagonal bipyramidal", "opposite_each_other": ["Cl and H₂O"], "bonds_to_the_centre": [{"donor": "Cl", "B3LYP-D4_lengths_Å": [2.417, 2.476], "ωB97M-V_bond_orders": [0.91, 0.81]}, {"donor": "H₂O", "B3LYP-D4_lengths_Å": [2.2, 2.208, 2.211, 2.245, 2.272], "ωB97M-V_bond_orders": [0.45, 0.45, 0.4, 0.4, 0.36]}], "ωB97M-V_charges_e": {"Hf": 1.6, "Cl, on average": -0.43, "H₂O, on average": 0.25}, "most_positive_proton": {"on": "O", "ωB97M-V_charge_e": 0.459, "B3LYP-D4_bond_length_Å": 0.973}, "ωB97M-V_levels_eV": {"highest filled": -10.806, "lowest empty": 0.281}, "ωB97M-V_dipole_D": 20.29, "ωB97M-V_SMD_solvation_energy_kJ_per_mol": -1034.1, "CCSD_T1_diagnostic": 0.0132, "B3LYP-D4_zero_point_energy_kJ_per_mol": 332.0, "symmetry_number": 1, "searched": {"relaxations by the learned potential": 264, "constitutions ranked by DFT": 14, "forms that DFT began to relax": 6}, "other_forms": [{"form": "[HfCl₂(H₂O)₆]²⁺", "spin": "singlet", "shape": "dodecahedral", "donors": {"Cl": 2, "H₂O": 6}, "free_energy_above_it_with_no_outer_waters_kJ_per_mol": {"ωB97M-V": -2.9, "PBE0-D3(BJ)": 4.3, "r²SCAN-D4": -1.4, "LC-ωPBE-D3(BJ)": 2.8}}], "B3LYP-D4_harmonic_wavenumbers_cm⁻¹": "34 70 98 116 129 133 163 167 173 187 188 210 225 235 239 267 283 300 306 311 327 342 348 371 375 398 426 429 596 606 630 648 722 1544 1568 1570 1585 1630 3707 3714 3719 3720 3723 3790 3793 3794 3796 3810", "B3LYP-D4_atoms_Å": "Hf 0.000 0.000 0.000; Cl 2.370 0.381 -0.606; Cl 0.255 1.332 2.001; O -1.405 -1.243 1.281; O 1.043 -1.772 0.781; O -2.045 0.898 -0.219; O -0.642 -1.485 -1.507; O -0.070 1.341 -1.753; H -2.191 1.850 -0.364; H 1.935 -2.075 0.543; H 0.717 1.555 -2.282; H -2.045 -1.826 0.835; H -1.287 -1.263 -2.200; H 0.572 -2.491 1.237; H -1.847 -0.890 2.073; H -0.859 1.500 -2.301; H -0.743 -2.430 -1.296; H -2.779 0.581 0.335", "forms_compared_with_outer_waters": {"about": "Each is from its own search, and as DFT left it. Their free energies are by ωB97M-V and the learned potential's vibrations, and are unsure by about 10 kJ/mol. ", "forms": [{"form": "[HfCl₂(H₂O)₅]²⁺", "spin": "singlet", "shape": "pentagonal bipyramidal", "donors": {"Cl": 2, "H₂O": 5}, "free_energy_kJ_per_mol": 0}, {"form": "[HfCl₂(H₂O)₆]²⁺", "spin": "singlet", "shape": "dodecahedral", "donors": {"Cl": 2, "H₂O": 6}, "free_energy_kJ_per_mol": 7}]}, "its_clusters_with_outer_waters": [{"hydrogen_bonds_given_to_the_outer_waters": 9, "hydrogen_bonds_taken_from_them": 1, "ωB97M-V_charge_on_them_e": 0.81, "B3LYP-D4_bonds_to_the_centre_Å": {"Cl": [2.491, 2.547], "H₂O": [2.16, 2.169, 2.176, 2.221, 2.253]}, "ωB97M-V_chemical_potential_less_that_with_no_outer_waters_kJ_per_mol": -81.8}], "the_first_cluster's_B3LYP-D4_atoms_Å": "Hf 0.000 0.000 0.000; Cl 2.490 -0.051 -0.535; Cl 0.657 1.364 1.977; O -1.409 -0.946 1.432; O 0.733 -2.069 0.510; O -1.814 1.200 -0.076; O -0.880 -1.192 -1.571; O 0.229 1.449 -1.598; H -1.888 2.170 -0.276; H 1.624 -2.265 0.175; H 1.071 1.691 -2.086; H -2.045 -1.648 1.108; H -1.607 -0.837 -2.173; H 0.138 -2.820 0.204; H -1.921 -0.406 2.096; H -0.535 1.805 -2.133; H -0.995 -2.174 -1.435; H -2.715 0.938 0.275; O -2.065 2.997 2.798; H -2.547 3.282 2.005; H -1.197 2.707 2.460; O -2.459 3.720 -0.654; H -1.960 4.501 -0.370; H -3.343 3.775 -0.217; O -1.859 2.405 -2.969; H -1.687 2.924 -3.769; H -2.203 3.034 -2.292; O -4.895 3.518 0.601; H -5.679 3.752 0.078; H -5.004 3.991 1.442; O -0.987 -3.667 -0.656; H -1.863 -3.616 -0.208; H -0.872 -4.566 -1.050; O -2.787 -0.171 -3.037; H -2.556 0.789 -3.086; H -2.862 -0.477 -3.954; O -3.190 -2.744 0.562; H -3.752 -2.230 -0.083; H -3.794 -3.110 1.225; O -0.533 -6.103 -1.781; H -0.500 -6.830 -1.139; H -1.198 -6.382 -2.431; O -2.931 0.430 3.158; H -3.031 0.140 4.077; H -2.651 1.380 3.183; O -4.591 -1.151 -1.091; H -4.604 -0.413 -0.441; H -4.009 -0.825 -1.811; O -4.282 0.810 0.805; H -4.597 1.742 0.788; H -4.077 0.604 1.742; O 2.349 2.254 -2.950; H 2.200 2.214 -3.908; H 3.113 1.675 -2.793"}], "run_times": ["a search by a learned potential (OrbMol-v2, with a cheap continuum), with single points by B3LYP-D4 in C-PCM water in PySCF, 3 runs (3 to 26 atoms): 18 to 382 s each on 8 vCPUs (AMD EPYC).", "relaxation of the likeliest forms by B3LYP-D4 in C-PCM water, in PySCF, 2 runs (24 to 26 atoms): 653 to 802 s each on 8 vCPUs (AMD EPYC).", "a search by a learned potential (OrbMol-v2, with a cheap continuum), with single points and forces by B3LYP-D4 in C-PCM water in PySCF, 2 runs (23 to 24 atoms): 323 to 362 s each on 8 vCPUs (AMD EPYC).", "relaxation of the likeliest forms by B3LYP-D4 in C-PCM water, in PySCF (3 atoms): 17 s on 4 vCPUs (AMD EPYC).", "vibrations by B3LYP-D4 in C-PCM water, in PySCF (3 atoms): 5 s on 4 vCPUs (AMD EPYC).", "def2-TZVPD single points in PySCF, in four functionals in SMD water, and in ωB97M-V also in C-PCM and a vacuum, 10 runs (1 to 26 atoms): 9 to 922 s each on 4 vCPUs (AMD EPYC, Intel Xeon).", "vibrations by B3LYP-D4 in C-PCM water, in PySCF, 4 runs (18 to 26 atoms): 403 to 737 s each on 16 vCPUs (AMD EPYC).", "a search of outer waters by a learned potential (OrbMol-v2, with a cheap continuum), 6 runs (37 to 59 atoms): 419 to 1,038 s each on 32 vCPUs (AMD EPYC, Intel Xeon).", "relaxation with outer waters by B3LYP-D4 in C-PCM water, in PySCF, 9 runs (37 to 59 atoms): 310 to 1,906 s each on 16 vCPUs (AMD EPYC, Intel Xeon).", "a search of outer waters by a learned potential (OrbMol-v2, with a cheap continuum), with a closed-shell stand-in for the centre, 3 runs (54 to 59 atoms): 808 to 1,627 s each on 32 vCPUs (AMD EPYC, Intel Xeon).", "vibrations with outer waters by B3LYP-D4 in C-PCM water, in PySCF, 8 runs (37 to 59 atoms): 642 to 3,308 s each on 32 vCPUs (AMD EPYC, Intel Xeon).", "def2-TZVPD single points in PySCF, in three functionals in SMD water, 2 runs (57 to 59 atoms): 647 to 777 s each on 32 vCPUs (AMD EPYC).", "single point by B3LYP-D4 in C-PCM water, in PySCF (1 atoms): 11 s on 4 vCPUs (AMD EPYC).", "def2-TZVPD single points in PySCF, in three functionals in SMD water, 3 runs (37 atoms): 535 to 639 s each on 8 vCPUs (AMD EPYC, Intel Xeon).", "def2-TZVPD single points in PySCF, in three functionals in SMD water (54 atoms): 983 s on 16 vCPUs (AMD EPYC)."]}